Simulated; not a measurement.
{"conductor": "Al3Ir (space group P6_3/mmc)", "space_group": "P6_3/mmc (194)", "shape": "a free-standing wire along [2-1-10]", "atoms_in_the_bare_cut's_repeat": "Al42Ir14", "nominal_diameter_nm_at_r²SCAN's_lattice": 1.6, "series": ["The wires of Al3Ir (space group P6_3/mmc) along [2-1-10]"], "about": "The ballistic conductance counts the channels that are open along the current, with the atoms at rest. It's the most that this perfect periodic structure could pass, with ideal contacts, and isn't a resistivity: a real line conducts far less once it's longer than a mean free path, and roughness can scatter its surface's states most.", "method": "Plane-wave PAW DFT in VASP, in r²SCAN, PBEsol, RPBE and PBEsol+SOC, at 450 eV, with the datasets Al and Ir, about 11 Å of vacuum and no dipole correction. The structure is r²SCAN's, and in PBEsol and RPBE it's scaled evenly to that method's own bulk volume, without being relaxed again. PBEsol+SOC adds spin–orbit coupling to PBEsol's converged potential, without further self-consistency. The self-consistent run, which gives the work function, has a Gaussian smearing of 0.06 eV, and k-points that span 60 Å or more. In its fixed potential we took the bands and their slopes at 41 k-points in r²SCAN, on a mesh that is 3 times as fine near the Fermi level. Our own script then continued each level linearly across its cell of that mesh, found the chemical potential at 300 K, and averaged the number of open channels over the electrons' energies. The bulk's values are calculated likewise, along the same direction. The nominal diameter and cross-section are those of a cylinder that holds the conductor's atoms at the bulk's mean volume for an atom. The excess energy is at 0 K, over as much of the bulk crystal as its atoms make. 1 fΩ m² is 10⁻¹⁵ Ω m², and one quantum is 77.5 µS.", "structure_found_by": "Of the round cuts of about this diameter through the crystal, we took the one that breaks the fewest bonds for its girth and keeps near the formula, by a count of bonds and not by DFT. It keeps r²SCAN's bulk lattice along its axis, in the shortest repeat. PBEsol relaxed all its atoms, both as cut and from a shaken start with no symmetry. The shaken one ended no lower, to within 14 meV, so r²SCAN then relaxed the other. Longer repeats and other packings weren't searched, so it needn't be the lowest form, and a real wire might reconstruct or break up. r²SCAN's relaxation has 0.1 eV of smearing, and k-points that span 80 Å or more. With those it also tried a start with parallel moments and one with mixed signs. No moment of 0.1 μB stayed that lowers the cell by 3 meV. r²SCAN's final run at that structure had no spin and a conductance along [2-1-10] of 0.261 per fΩ m². Another start ended 30 meV lower, with a largest moment of 0.08 μB and a conductance along [2-1-10] of 0.269 per fΩ m². On k-points that span 150 Å, a new start gained 28.3 meV at best. We then relaxed it once more, from that other start, with those k-points and the final run's smearing, and with each stage taking the last one's density. It then lay 33 meV below the first of those two states. The results are all at this last structure, where the other methods have no spin. Another magnetic order may be lower still.", "tests": "Our sums gave free electrons' exact conductance within 1% in one, two and three dimensions, but they can miscount at a node or a small gap, usually upwards, unless the mesh there is very fine. Several metals' bulk conductances are within about 1% of those that a second code, our DFT code, gave by another method, and CoSi's and CuAl2's within 3%. A finer mesh moved most tested bulks' by at most about 1%. In six wires, of Cu, Ru, Mo, NiAl, CoSi and NbAs, a cutoff of 600 eV, 5 Å more vacuum or denser k-points in the self-consistent run moved r²SCAN's conductance by at most 1.3%, its excess energy by 0.2% and its work function by 0.09 eV (2%). Two other settings matter more. ", "lab_check": "The conductance hasn't been checked against measurements. The work functions missed our check, on 24 clean faces of ten elements, in films of 1.5 nm or more, against Derry, Kern and Worth's recommended values (as arXiv:1902.07811 quotes them). On average r²SCAN's were 0.28 eV (5.9%) off, PBEsol's 0.20 eV (4.2%) and RPBE's 0.41 eV (8.7%), mostly too low, where our mark was 5%. Their changes between faces were 38 to 43% off, against a mark of 35%, though about 89% had the right sign.", "doubts": ["Some of these results are doubtful; see the notes after them."], "results": {"r²SCAN": {"ballistic_conductance_along": {"[2-1-10]": {"in_quanta_of_2e2_over_h": 6.98, "per_area_of_the_cross_section_per_fOhm_m2": 0.27, "the_bulk's_per_fOhm_m2": 0.235, "over_the_bulk's": 1.15, "quanta_with_the_chemical_potential_shifted_by_eV": {"-0.2": 8.67, "-0.1": 7.93, "+0.1": 6.87, "+0.2": 7.53}, "percent_in_the_up_spin": 51, "conductivity_over_the_bulk's_if_all_states_had_one_lifetime": 0.895}}, "density_of_states_at_the_chemical_potential_per_eV_and_atom_of_the_conductor": 0.193, "the_bulk's_density_of_states": 0.224, "work_function_eV": 4.12, "excess_energy_eV_per_atom": 0.381, "excess_energy_per_nominal_surface_J_m2": 1.6, "moments_in_the_atoms'_spheres_muB": {"least": -0.01, "most": 0.09, "sum": 0.23}}, "PBEsol": {"lengths_scaled_by": 0.9998, "ballistic_conductance_along": {"[2-1-10]": {"in_quanta_of_2e2_over_h": 7.45, "per_area_of_the_cross_section_per_fOhm_m2": 0.288, "the_bulk's_per_fOhm_m2": 0.268, "over_the_bulk's": 1.07, "quanta_with_the_chemical_potential_shifted_by_eV": {"-0.2": 8.78, "-0.1": 7.53, "+0.1": 8.29, "+0.2": 9.15}, "conductivity_over_the_bulk's_if_all_states_had_one_lifetime": 0.672}}, "the_bulk's_density_of_states": 0.249, "work_function_eV": 4.12, "excess_energy_eV_per_atom": 0.393, "excess_energy_per_nominal_surface_J_m2": 1.65}, "RPBE": {"lengths_scaled_by": 1.0118, "ballistic_conductance_along": {"[2-1-10]": {"in_quanta_of_2e2_over_h": 7.43, "per_area_of_the_cross_section_per_fOhm_m2": 0.281, "the_bulk's_per_fOhm_m2": 0.259, "over_the_bulk's": 1.09, "quanta_with_the_chemical_potential_shifted_by_eV": {"-0.2": 8.92, "-0.1": 7.76, "+0.1": 7.86, "+0.2": 9.04}, "conductivity_over_the_bulk's_if_all_states_had_one_lifetime": 0.698}}, "the_bulk's_density_of_states": 0.251, "work_function_eV": 4.01, "excess_energy_eV_per_atom": 0.32, "excess_energy_per_nominal_surface_J_m2": 1.31}, "PBEsol+SOC": {"lengths_scaled_by": 0.9998, "ballistic_conductance_along": {"[2-1-10]": {"in_quanta_of_2e2_over_h": 7.76, "per_area_of_the_cross_section_per_fOhm_m2": 0.3, "the_bulk's_per_fOhm_m2": 0.267, "over_the_bulk's": 1.12, "quanta_with_the_chemical_potential_shifted_by_eV": {"-0.2": 8.58, "-0.1": 7.3, "+0.1": 7.79, "+0.2": 8.88}, "conductivity_over_the_bulk's_if_all_states_had_one_lifetime": 0.755}}, "the_bulk's_density_of_states": 0.254}}, "agreement_on_the_conductance_per_area": {"[2-1-10]": {"range_across_methods_as_percent_of_their_mean": 11, "it_is": "above the bulk's in every method"}}, "inside_the_wire": {"about": "In r²SCAN. The shares of the conductance along [2-1-10] weigh each state by its projections on the atoms' spheres, which favour d orbitals.", "a_bond_joins_atoms_of_the_ideal_cut_within_A": 3.06, "percent_of_the_bulk's_bonds_lost": 15, "mean_change_in_a_bond's_length_percent": -0.2, "widest_distance_across_between_nuclei_A": 14.6, "percent_of_atoms_that_lost_a_bond": 52, "percent_of_the_conductance_on_those": 72}, "structure_in_r²SCAN": {"repeat_A": [[4.2693, 0.0, 0.0]], "currents'_directions": {"[2-1-10]": [1.0, 0.0, 0.0]}, "atoms_A": [["Al", 2.135, 7.629, 12.198], ["Al", 2.135, 5.175, 10.956], ["Al", 0.0, 6.303, 13.422], ["Al", 0.0, 6.41, 9.612], ["Ir", 2.135, 7.596, 9.633], ["Al", 0.0, 8.824, 10.937], ["Ir", 2.135, 5.119, 13.48], ["Al", 0.0, 3.707, 12.11], ["Ir", 0.0, 8.712, 13.423], ["Al", 2.135, 7.595, 14.847], ["Ir", 0.0, 4.028, 9.623], ["Al", 2.135, 5.16, 8.272], ["Al", 0.0, 8.823, 8.347], ["Al", 2.135, 10.072, 13.69], ["Al", 2.135, 10.043, 9.58], ["Al", 0.0, 3.961, 14.758], ["Al", 2.135, 2.701, 13.584], ["Al", 2.135, 2.769, 9.743], ["Al", 2.135, 7.606, 7.128], ["Al", 0.0, 11.113, 12.351], ["Al", 2.135, 5.179, 15.98], ["Al", 0.0, 9.106, 15.845], ["Ir", 0.0, 11.174, 9.731], ["Al", 0.0, 0.711, 11.002], ["Al", 0.0, 3.915, 7.146], ["Ir", 0.0, 1.479, 13.494], ["Al", 0.0, 12.37, 14.804], ["Al", 0.0, 6.501, 5.548], ["Al", 0.0, 6.373, 17.489], ["Ir", 2.135, 7.581, 17.373], ["Al", 2.135, 12.401, 10.996], ["Ir", 2.135, 5.28, 5.728], ["Al", 0.0, 1.391, 8.5], ["Ir", 2.135, 12.482, 13.457], ["Ir", 0.0, 8.942, 5.886], ["Ir", 0.0, 3.939, 17.25], ["Al", 0.0, 11.224, 7.167], ["Al", 2.135, 0.319, 12.366], ["Al", 2.135, 12.608, 8.289], ["Al", 2.135, 10.225, 5.86], ["Al", 2.135, 10.126, 17.769], ["Ir", 2.135, 0.453, 9.709], ["Al", 0.0, 1.618, 16.076], ["Al", 2.135, 2.731, 5.28], ["Al", 2.135, 2.648, 17.297], ["Al", 2.135, 7.863, 4.629], ["Al", 2.135, 0.426, 15.005], ["Al", 2.135, 5.043, 18.486], ["Al", 0.0, 13.774, 12.483], ["Al", 0.0, 13.83, 9.765], ["Al", 2.135, 12.148, 16.131], ["Ir", 0.0, 11.17, 17.094], ["Al", 0.0, 8.815, 18.403], ["Al", 0.0, 4.025, 4.597], ["Ir", 0.0, 1.772, 6.02], ["Al", 2.135, 0.813, 7.092]]}, "notes_on_the_results": {"doubts": ["An atom moved by 1.0 Å from the ideal cut, so this has partly rebuilt itself, and may no longer have the named faces or the crystal's packing.", "It has moments in r²SCAN, unlike the bulk in these runs. r²SCAN tends to overestimate a metal's moments, so they may be too large or spurious.", "Only r²SCAN's values are of a state with spin, as the other methods' final runs have none, which is part of their spread.", "In r²SCAN two starts ended in different states of the spins, and this is the lowest that we found."]}, "run_times": ["r²SCAN relaxation of a bulk crystal, in VASP, 2 runs (8 atoms): 83 to 162 s each on 16 vCPUs (AMD EPYC, Intel Xeon).", "r²SCAN bands of a bulk crystal, in VASP (8 atoms): 291 s on 32 vCPUs (AMD EPYC).", "PBEsol relaxation of a bulk crystal, in VASP, 2 runs (8 atoms): 23 to 60 s each on 16 vCPUs (AMD EPYC, Intel Xeon).", "PBEsol bands of a bulk crystal, in VASP (8 atoms): 120 s on 32 vCPUs (Intel Xeon).", "RPBE relaxation of a bulk crystal, in VASP, 2 runs (8 atoms): 17 to 88 s each on 16 vCPUs (AMD EPYC).", "RPBE bands of a bulk crystal, in VASP (8 atoms): 118 s on 32 vCPUs (AMD EPYC).", "PBEsol bands with spin–orbit coupling of a bulk crystal, in VASP (8 atoms): 582 s on 32 vCPUs (Intel Xeon).", "PBEsol relaxation of a wire, in VASP, which ended unfinished, 2 runs (56 atoms): 4,472 to 5,195 s each on 32 vCPUs (AMD EPYC, Intel Xeon).", "PBEsol relaxation of a wire, in VASP, 2 runs (56 atoms): 2,624 to 3,624 s each on 32 vCPUs (AMD EPYC, Intel Xeon).", "r²SCAN relaxation of a wire, in VASP (56 atoms): 4,045 s on 32 vCPUs (Intel Xeon).", "r²SCAN single point of a wire, in VASP, 8 runs (56 atoms): 636 to 8,568 s each on 32 vCPUs (AMD EPYC, Intel Xeon).", "r²SCAN bands of a wire, in VASP, 2 runs (56 atoms): 4,467 to 14,754 s each on 32 vCPUs (AMD EPYC).", "r²SCAN single point of a bulk crystal, in VASP (8 atoms): 365 s on 16 vCPUs (Intel Xeon).", "PBEsol bands of a wire, in VASP, 2 runs (56 atoms): 2,981 to 3,829 s each on 32 vCPUs (AMD EPYC, Intel Xeon).", "PBEsol single point of a bulk crystal, in VASP (8 atoms): 101 s on 16 vCPUs (AMD EPYC).", "RPBE bands of a wire, in VASP, 2 runs (56 atoms): 2,632 to 4,412 s each on 32 vCPUs (AMD EPYC, Intel Xeon).", "RPBE single point of a bulk crystal, in VASP (8 atoms): 116 s on 16 vCPUs (AMD EPYC).", "PBEsol bands with spin–orbit coupling of a wire, in VASP, 2 runs (56 atoms): 10,812 to 15,653 s each on 32 vCPUs (AMD EPYC).", "r²SCAN relaxation and then bands of a wire, in VASP (56 atoms): 29,611 s on 32 vCPUs (AMD EPYC)."]}